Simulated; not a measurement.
{"formula": "GdInO3", "space_group": "Pnma", "property": "band gap and magnetic moments under pressure", "method": {"name": "r²SCAN, from cells of slightly less and more volume with the shape and atoms relaxed, at 0 K", "program": "dft", "known_error": "In our tests of r²SCAN on nine mostly stiff crystals without moments, the gap's dE/d ln V was on average 1.0 eV from the measured one and its dE/dP 7 meV per GPa, though a soft crystal's error per GPa can be many times that, and those tests say nothing of a magnet's slopes."}, "notes": ["The remaining notes are on the crystal's structure and ground state.", "The gap in r²SCAN is typically 20 to 30% too narrow, by our tests.", "r²SCAN can choose the wrong magnetic order, or give one to a crystal that really has none."], "caution": "The crystal's structure or ground state is in some doubt; see the notes after the results.", "values": {"gap_slope_with_pressure_meV_per_GPa": 41.2, "gap_slope_with_log_volume_eV": -6.63, "least_direct_gap_slope_with_log_volume_eV": -6.63, "log_moment_slope_with_log_volume": 0.02, "hydrostatic_bulk_modulus_GPa": 161}, "structure": {"cell": {"a": 5.863, "b": 8.125, "c": 5.542}, "sites": [["Gd", "4c", 0.0637, 0.25, 0.4786], ["In", "4a", 0, 0, 0], ["O", "4c", 0.4379, 0.25, 0.6361], ["O", "8d", 0.1919, 0.5704, 0.6879]], "relaxed_in": "r²SCAN", "starting_structure": "a guess, made by putting other elements into a known structure and scaling its cell"}, "ground_state": {"method": "r²SCAN", "program": "dft", "energy_above_hull_meV_per_atom": 26, "band_gap_eV": 3.38, "magnetic_order": "antiferromagnetic", "kind_of_order_is_decided_in_this_method": false}, "notes_on_the_results": {"notes": ["With 2% less and more volume (steps of 0.02 in ln V), and the shape and atoms relaxed, in the same magnetic order, the pressure changes by +3.38 and −3.06 GPa, which is a bulk modulus of 161 GPa. Each 1% of volume changes a by 0.16%, b by 0.54% and c by 0.30%.", "The r²SCAN gap changes by +133 meV when squeezed and by −132 meV when stretched, so dE/d ln V is −6.63 eV and dE/dP is 41.2 meV per GPa.", "The gap stays direct, so the least direct gap has nearly the same slope.", "The integral of the spin density's size, which is 1.42 μB per atom, changes by −0.03% when squeezed and by +0.03% when stretched, so d ln m/d ln V is 0.02.", "The remaining notes are on the crystal's structure and ground state.", "The crystal lies 26 meV per atom above another structure of this formula, a measured one (COD 7237332) in space group P6_3cm.", "The magnetic order is undecided, since the lowest states are too close to rank with confidence."]}, "run_times": {"this_property": ["r²SCAN relaxation in a fixed cell, 8 runs (20 atoms, 150 k-points, spin-polarised): from 31 s (2 steps) to 65 s (4 steps) on 16 vCPUs (AMD EPYC), summing to 6.4 min.", "r²SCAN single point with band energies, 3 runs (20 atoms, 150 k-points, bands at 47 k-points, spin-polarised): 34 to 36 s each on 16 vCPUs (AMD EPYC), summing to 1.8 min.", "Together these used 2.2 vCPU-hours."]}}